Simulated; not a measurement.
{"title": "SiH₃Cl(g) → SiH₂Cl* + H*, at neighbouring atoms of two dimers in one row (bare Ge and bare Ge) on Si(001)-2×1", "sort": "dissociative adsorption", "process": "epitaxy on Si from the vapour, or its doping, pretreatment or contamination", "equation": "SiH₃Cl(g) → SiH₂Cl* + H*", "surface": "Si(001)-2×1: rows of dimers, eight to a cell. It is clean. The site is neighbouring atoms of two dimers in one row (Ge and Ge), which are bare. In the equation, * marks a group on the surface.", "molecules": ["chlorosilane"], "series": [{"series": "dissociative adsorption, as the reaction changes (crystal: Si; face: (001)-2×1; cover of the other sites: none; at neighbouring atoms of two dimers in one row (bare Ge and bare Ge))", "what_changes": "the reaction", "here": "SiH₃Cl(g) → SiH₂Cl* + H*"}, {"series": "dissociative adsorption, as the site's atoms change (reaction: SiH₃Cl(g) → SiH₂Cl* + H*; crystal: Si; face: (001)-2×1; cover of the other sites: none; site: neighbouring atoms of two dimers in one row)", "what_changes": "the site's atoms", "here": "at neighbouring atoms of two dimers in one row (bare Ge and bare Ge)"}, {"series": "dissociative adsorption, as the site changes (reaction: SiH₃Cl(g) → SiH₂Cl* + H*; crystal: Si; face: (001)-2×1; cover of the other sites: none; site's atoms: Ge and Ge)", "what_changes": "the site", "here": "at neighbouring atoms of two dimers in one row (bare Ge and bare Ge)"}], "method": {"slab": "The slab has 7 atomic layers, and was built at the bulk's r²SCAN+rVV10 lattice constants. Its lowest two layers are held, as is the underside's ending of H. The top's reconstruction and cover were chosen, and weren't tested against others. For this record DFT relaxed all but the 64 held atoms of the slab's 144 (Ge₂Si₁₁₀H₃₂), in a periodic cell of 15.37 by 15.37 Å at 90° (2.36 nm²) that is 25 Å high.", "dft": "Plane-wave PAW DFT in our DFT code, with a cutoff of 510 eV (around which the plane waves fade out), the single k-point (0.25, 0.25), Gaussian smearing of 0.02 eV and a dipole correction. Each gas is one molecule in a box, at the same cutoff. Structures were converged on r²SCAN+rVV10's own forces, to 0.03 eV/Å unless a doubt says otherwise, by our optimiser, in which a learned potential only chooses the next point. Each energy is then a single point with a search for lower electronic states, magnetic ones included. The values in HSE06-D3(BJ), rev-vdW-DF2 and RPBE are such single points on r²SCAN+rVV10's structures, and not those methods' own minima or saddles. RPBE has no dispersion term, so can put a state that dispersion binds, as it does a large adsorbed molecule, far too high.", "search": "Paths were searched with the potential PET-MAD (PET-MAD-S 1.6, learned from r²SCAN without spin), with D3(BJ) added. From 2 choices of reacting atoms it relaxed 153 poses with the bonds half made, tried to climb from 26 of them to saddles, and drove the bonds from 10 other starts, and found 18 paths, repeats included. 5 of the lowest paths were then tried in DFT. The record gives one that runs downhill from the gas if there is one, and otherwise the lowest, preferring those without side reactions. Each saddle has a negative curvature in DFT, and was followed down on both sides. A lower path, or another reaction altogether, may exist. Any barrier between the gas and the path's start wasn't searched for in DFT.", "zero_point_terms": "They are harmonic, from the vibrations of 12 atoms at and around the reacting bonds, with all the others held. Each is for r²SCAN+rVV10's own states, and needn't suit a method whose value is between others.", "warnings": "The optimiser's points go through the program's interface for dynamics, which can warn of a trajectory's energy whenever the search jumps to an unrelated structure. A real change of electronic state at a given structure shows against its single point, and is then listed as a doubt."}, "known_errors": ["This sort of step missed our check against measurements. Against 3 measured activation energies of hydrides' and HCl's sticking on Si(001) and Ge(001), with zero-point terms added and the lowest of our mechanisms for each, r²SCAN+rVV10 was off by 0.33 eV on average (98% of their mean size), and too low in each. On the same structures the error was 0.26 eV (77%) in HSE06-D3(BJ), 0.21 eV (62%) in rev-vdW-DF2, 0.19 eV (57%) in RPBE. An apparent activation energy of sticking is only a rough measure of the saddle's energy from the gas.", "In 94 random steps of this kind, a second search with two to four times the tries found a path more than 0.1 eV lower, or one with no barrier, in 6, where barriers averaged 1.0 eV. Six slower ones hadn't ended, and neither search can find a mechanism that wasn't among its routes.", "On our structures, mostly of non-metals, VASP's single points repeated 133 of r²SCAN+rVV10's barriers to 0.008 eV on average (1% of their mean size), and 159 reaction energies to 0.012 eV (1%). A finer k-mesh moved such values by under 0.01 eV on average (under 1%), and by 0.17 eV at most.", "Energies are electronic ones, extrapolated to no smearing, with no zero-point, thermal or entropy terms and no spin–orbit coupling. They hold for this slab and coverage, and the slab's size wasn't varied for this case."], "doubts": ["Some of these results are doubtful; see the notes after them."], "reacting_bonds": {"site_and_mechanism": "SiH₂Cl goes to a surface Ge atom and H to the other", "bonds_to_form": ["Si145–Ge15", "H147–Ge11"], "bonds_to_break": ["Si145–H147"]}, "outcome": "One saddle was found on the path.", "values": [{"quantity": "barrier", "definition": "The energy of the saddle less that of the adsorbed complex. The path itself starts 0.09 eV above the latter, and no barrier between those two was calculated.", "eV": {"r²SCAN+rVV10": 0.54, "HSE06-D3(BJ)": 0.69, "rev-vdW-DF2": 0.61, "RPBE": 0.43}, "agreement": "The slab's 3 methods with dispersion span 0.15 eV, or 28% of r²SCAN+rVV10's value.", "zero_point_term_to_add_eV": {"r²SCAN+rVV10": -0.04}}, {"quantity": "saddle's energy from the gas", "definition": "The energy of the saddle less that of the reactants apart. It's negative where the saddle lies below the gas's level.", "eV": {"r²SCAN+rVV10": 0.07, "HSE06-D3(BJ)": 0.03, "rev-vdW-DF2": 0.14, "RPBE": 0.63}, "agreement": "The slab's 3 methods with dispersion agree on the sign, and span 0.11 eV. RPBE, without dispersion, has the same sign as r²SCAN+rVV10.", "zero_point_term_to_add_eV": {"r²SCAN+rVV10": -0.03}}, {"quantity": "reverse barrier", "definition": "The energy of the saddle less that of the path's end.", "eV": {"r²SCAN+rVV10": 1.62, "HSE06-D3(BJ)": 1.63, "rev-vdW-DF2": 1.2, "RPBE": 1.25}, "agreement": "The slab's 3 methods with dispersion span 0.43 eV, or 27% of r²SCAN+rVV10's value.", "zero_point_term_to_add_eV": {"r²SCAN+rVV10": -0.06}}, {"quantity": "largest rise", "definition": "Each method's own largest rise from one state to a later one, between the reactants and the products, among the states that it calculated. In r²SCAN+rVV10 it's from the adsorbed complex to the saddle.", "eV": {"r²SCAN+rVV10": 0.54, "HSE06-D3(BJ)": 0.69, "rev-vdW-DF2": 0.61, "RPBE": 0.63}, "agreement": "The slab's 3 methods with dispersion span 0.15 eV, or 28% of r²SCAN+rVV10's value.", "zero_point_term_to_add_eV": {"r²SCAN+rVV10": -0.04}}, {"quantity": "adsorption energy", "definition": "The energy of the adsorbed complex less that of the reactants apart. It's negative where the gas binds, before it reacts. Only places near the reacting sites were searched.", "eV": {"r²SCAN+rVV10": -0.47, "HSE06-D3(BJ)": -0.66, "rev-vdW-DF2": -0.47, "RPBE": 0.2}, "agreement": "The slab's 3 methods with dispersion agree on the sign, and span 0.19 eV, or 40% of r²SCAN+rVV10's value. RPBE, without dispersion, has the opposite sign to r²SCAN+rVV10.", "zero_point_term_to_add_eV": {"r²SCAN+rVV10": 0.01}}, {"quantity": "reaction energy", "definition": "The energy of the path's end less that of the reactants apart. It's negative where the step releases energy. The product is the minimum in which this path ends, relaxed again from a start with unpaired spins, and may not be the lowest.", "eV": {"r²SCAN+rVV10": -1.55, "HSE06-D3(BJ)": -1.59, "rev-vdW-DF2": -1.06, "RPBE": -0.62}, "agreement": "The slab's 3 methods with dispersion agree on the sign, and span 0.53 eV, or 34% of r²SCAN+rVV10's value. RPBE, without dispersion, has the same sign as r²SCAN+rVV10.", "zero_point_term_to_add_eV": {"r²SCAN+rVV10": 0.03}}, {"quantity": "reaction energy to the lowest product found", "definition": "The same equation's energy, to the lowest product of a separate search over sites and conformers, which a learned potential proposed and DFT relaxed. No path to that product was calculated. This case's series take this value. Its route or site, before it relaxed: SiH₂Cl goes to a surface Ge atom and H to the other. In it Ge11 is bonded to H147, Si27, Si23 and Si12; Ge15 is bonded to Si145, Si31, Si27 and Si16; Si145 is bonded to H149, H148, Cl146 and Ge15; H147 is bonded to Ge11.", "eV": {"r²SCAN+rVV10": -1.65, "HSE06-D3(BJ)": -1.71, "rev-vdW-DF2": -1.16, "RPBE": -0.6}, "agreement": "The slab's 3 methods with dispersion agree on the sign, and span 0.55 eV, or 33% of r²SCAN+rVV10's value. RPBE, without dispersion, has the same sign as r²SCAN+rVV10."}], "rate_constants": {"about": "log₁₀ of rates in s⁻¹ over one saddle at one site, by harmonic transition-state theory. Each takes its method's energies, and r²SCAN+rVV10's quantum vibrations of the atoms that the zero-point terms cover, with those under 50 cm⁻¹ raised to that. The spread is that of the methods with dispersion. It isn't the whole error, since tunnelling, other paths, anharmonic motion and the other atoms' entropy are left out. None is given where a barrier is too low for the theory, or from a molecule that the method binds by under 3kT. They haven't been checked against measurements, and aren't rates of growth or etching.", "tables": [{"of": "From the gas over the saddle. It's for a free site and an ideal gas at 1 Torr, and holds while adsorbed molecules mostly desorb again. None is given where they would mostly fill the site.", "rates": [{"celsius": 400, "log10_per_second": {"r²SCAN+rVV10": 0.8, "HSE06-D3(BJ)": 1.1, "rev-vdW-DF2": 0.2, "RPBE": -3.4}, "spread_in_decades": 0.9}, {"celsius": 600, "log10_per_second": {"r²SCAN+rVV10": 1.1, "HSE06-D3(BJ)": 1.3, "rev-vdW-DF2": 0.6, "RPBE": -2.2}, "spread_in_decades": 0.7}, {"celsius": 800, "log10_per_second": {"r²SCAN+rVV10": 1.3, "HSE06-D3(BJ)": 1.4, "rev-vdW-DF2": 0.9, "RPBE": -1.4}, "spread_in_decades": 0.5}, {"celsius": 1000, "log10_per_second": {"r²SCAN+rVV10": 1.4, "HSE06-D3(BJ)": 1.6, "rev-vdW-DF2": 1.1, "RPBE": -0.8}, "spread_in_decades": 0.5}]}, {"of": "From the adsorbed complex over the saddle. The molecule can desorb instead, so this doesn't rank gases by how readily they react.", "rates": [{"celsius": 400, "log10_per_second": {"r²SCAN+rVV10": 7.7, "HSE06-D3(BJ)": 6.5, "rev-vdW-DF2": 7.1, "RPBE": null}, "spread_in_decades": 1.2}, {"celsius": 600, "log10_per_second": {"r²SCAN+rVV10": 8.5, "HSE06-D3(BJ)": 7.6, "rev-vdW-DF2": 8.1, "RPBE": null}, "spread_in_decades": 0.9}, {"celsius": 800, "log10_per_second": {"r²SCAN+rVV10": 9.0, "HSE06-D3(BJ)": 8.3, "rev-vdW-DF2": 8.7, "RPBE": null}, "spread_in_decades": 0.7}, {"celsius": 1000, "log10_per_second": {"r²SCAN+rVV10": 9.4, "HSE06-D3(BJ)": 8.8, "rev-vdW-DF2": 9.1, "RPBE": null}, "spread_in_decades": 0.6}]}, {"of": "Backwards from the path's end over the saddle.", "rates": [{"celsius": 400, "log10_per_second": {"r²SCAN+rVV10": 0.8, "HSE06-D3(BJ)": 0.7, "rev-vdW-DF2": 3.9, "RPBE": 3.5}, "spread_in_decades": 3.2}, {"celsius": 600, "log10_per_second": {"r²SCAN+rVV10": 3.5, "HSE06-D3(BJ)": 3.4, "rev-vdW-DF2": 5.9, "RPBE": 5.6}, "spread_in_decades": 2.5}, {"celsius": 800, "log10_per_second": {"r²SCAN+rVV10": 5.2, "HSE06-D3(BJ)": 5.1, "rev-vdW-DF2": 7.1, "RPBE": 6.9}, "spread_in_decades": 2.0}, {"celsius": 1000, "log10_per_second": {"r²SCAN+rVV10": 6.3, "HSE06-D3(BJ)": 6.3, "rev-vdW-DF2": 8.0, "RPBE": 7.8}, "spread_in_decades": 1.7}]}]}, "notes": ["HSE06-D3(BJ)'s values are less sure, since the program warned of the surface before the step, the saddle, the path's end and the adsorbed complex (dispersion reference change)."], "states": {"about": "All of these are r²SCAN+rVV10's, unless a key names another method. An atom's number is its place in the cell, and a bonded neighbour is any atom within about 1.3 times the sum of the covalent radii, which at a saddle can be a mere contact. Energies count from the surface before the step, with any arriving gas far away. An imaginary wavenumber is from DFT's curvature along a direction that the optimiser's model gave, so its size is a lower limit. Stiff vibrations are the harmonic ones above 1300 cm⁻¹, of the atoms around the reacting bonds alone. Bader's charges are left out where their basins were doubtful, and on a slab with covalent bonds between like atoms, where their signs can mislead. Löwdin's are on another scale, and are too positive by the electrons that their orbitals miss, as their mean shows. Atoms' moments are Hirshfeld's. A slab's gap and edges are those of the whole thin slab at its k-points, surface states and underside included, so they aren't the material's own. Those points omit Γ, so they can overstate even the slab's gap, and serve only to compare states. Where a molecule has no bound empty level, its LUMO is a state of its box. The dipole is the whole cell's, and is positive where its positive end is on top.", "in_order": [{"state": "the surface before the step", "is": "a minimum", "bonded_neighbours_Å": {"Ge11": "Si27 2.38, Si23 2.38, Si12 2.41", "Ge15": "Si16 2.45, Si27 2.46, Si31 2.46"}, "loewdin_charges_e": {"Ge11": 0.17, "Ge15": -0.16, "mean of all atoms": 0.04}, "gap_eV": {"r²SCAN+rVV10": 0.61, "HSE06-D3(BJ)": 0.99}, "band_edges_from_the_vacuum_eV": {"r²SCAN+rVV10": {"highest_filled": -5.33, "lowest_empty": -4.73}, "HSE06-D3(BJ)": {"highest_filled": -5.49, "lowest_empty": -4.51}}, "dipole_e_Å": -0.3}, {"state": "the arriving gas", "is": "a molecule of SiH₃Cl", "lengths_Å": {"Si145–H147": 1.48}, "stiff_vibrations_per_cm": [2246, 2255, 2256], "bonded_neighbours_Å": {"Si145": "H148 1.48, H147 1.48, H149 1.48, Cl146 2.05", "H147": "Si145 1.48"}, "loewdin_charges_e": {"Si145": 0.8, "H147": -0.08, "mean of all atoms": 0.06}, "homo_lumo_gap_eV": {"r²SCAN+rVV10": 7.31, "HSE06-D3(BJ)": 7.88}}, {"state": "the adsorbed complex", "is": "a minimum off the path, the lowest that was found with the gas whole, which may lie at another site", "energy_eV": -0.47, "lengths_Å": {"Si145–H147": 1.51, "H147–Ge15": 2.24, "Si145–Ge15": 3.47}, "stiff_vibrations_per_cm": [2020, 2251, 2271], "bonded_neighbours_Å": {"Ge15": "Si27 2.38, Si31 2.39, Si16 2.44", "Si145": "H149 1.48, H148 1.48, H147 1.51, Cl146 2.06", "H147": "Si145 1.51"}, "loewdin_charges_e": {"Ge15": 0.15, "Si145": 0.81, "H147": -0.1, "mean of all atoms": 0.04}, "gap_eV": {"r²SCAN+rVV10": 0.71, "HSE06-D3(BJ)": 1.08}, "dipole_e_Å": -0.11}, {"state": "the path's start", "is": "a minimum", "energy_eV": -0.38, "lengths_Å": {"Si145–Ge15": 4.33, "H147–Ge11": 2.05, "Si145–H147": 1.52}}, {"state": "the saddle", "is": "a saddle", "energy_eV": 0.07, "lengths_Å": {"Si145–Ge15": 2.68, "H147–Ge11": 1.79, "Si145–H147": 1.7}, "angles_deg": {"H147–Si145–Ge15": 76, "Si145–H147–Ge11": 159}, "imaginary_wavenumber_per_cm": 119, "stiff_vibrations_per_cm": [1317, 2178, 2196], "bonded_neighbours_Å": {"Ge11": "H147 1.79, Si27 2.37, Si23 2.43, Si12 2.49", "Ge15": "Si27 2.39, Si16 2.43, Si31 2.44, Si145 2.68", "Si145": "H149 1.48, H148 1.49, H147 1.70, Cl146 2.10, Ge15 2.68", "H147": "Si145 1.70, Ge11 1.79"}, "loewdin_charges_e": {"Ge11": 0.13, "Ge15": -0.13, "Si145": 0.68, "H147": -0.09, "mean of all atoms": 0.04}, "gap_eV": {"r²SCAN+rVV10": 0.6, "HSE06-D3(BJ)": 0.97}, "dipole_e_Å": -0.54}, {"state": "the path's end", "is": "a minimum", "energy_eV": -1.55, "lengths_Å": {"Si145–Ge15": 2.37, "H147–Ge11": 1.53, "Si145–H147": 4.09}, "stiff_vibrations_per_cm": [2084, 2200, 2218], "bonded_neighbours_Å": {"Ge11": "H147 1.53, Si27 2.39, Si23 2.39, Si12 2.45", "Ge15": "Si145 2.37, Si31 2.40, Si27 2.40, Si16 2.44", "Si145": "H149 1.48, H148 1.48, Cl146 2.06, Ge15 2.37", "H147": "Ge11 1.53"}, "loewdin_charges_e": {"Ge11": 0.04, "Ge15": -0.1, "Si145": 0.68, "H147": 0.0, "mean of all atoms": 0.04}, "moments_muB": {"cell": 0.0, "Si16": -0.56, "Si12": 0.56}, "gap_eV": {"r²SCAN+rVV10": 0.59, "HSE06-D3(BJ)": 0.95}, "dipole_e_Å": -0.3}]}, "structures": {"about": "Positions in Å of the reacting groups and the atoms that hold them, with the vacuum along +z. The slab is periodic in its plane, so two bonded atoms may be printed a cell apart. The minima and saddles are r²SCAN+rVV10's.", "the path's start": "Ge11 8.64 7.69 14.67; Si12 11.00 7.70 15.32; Ge15 8.27 11.52 15.39; Si16 10.57 11.52 14.55; Si23 7.79 5.63 13.80; Si27 7.80 9.74 13.77; Si31 7.78 13.35 13.82; Si145 6.66 7.99 17.30; Cl146 5.87 6.11 17.40; H147 8.00 7.85 16.61; H148 5.80 8.87 16.49; H149 6.91 8.51 18.66", "the saddle": "Ge11 8.55 7.80 14.85; Si12 10.99 7.73 15.34; Ge15 8.31 11.37 15.13; Si16 10.67 11.48 14.54; Si23 7.78 5.71 13.89; Si27 7.81 9.65 13.55; Si31 7.74 13.37 13.85; Si145 7.20 9.98 17.13; Cl146 7.18 8.54 18.65; H147 8.05 8.81 16.24; H148 5.90 9.91 16.41; H149 7.27 11.18 18.00", "the path's end": "Ge11 8.34 7.65 15.03; Si12 10.79 7.69 14.96; Ge15 8.42 11.54 15.03; Si16 10.86 11.56 14.93; Si23 7.80 5.68 13.80; Si27 7.78 9.61 13.77; Si31 7.78 13.46 13.73; Si145 7.54 11.67 17.22; Cl146 8.45 10.24 18.40; H147 7.82 7.66 16.46; H148 6.08 11.40 17.22; H149 7.80 13.00 17.81"}, "notes_on_the_results": {"doubts": ["A further relaxation, which began with an unpaired electron on each lone dangling bond, lowered the path's end by 0.16 eV in r²SCAN+rVV10, and the values use that form. The way to it wasn't calculated, and any other state with two such bonds may be too high by about as much.", "The program warned of the lowest product in HSE06-D3(BJ) (dispersion reference change)."]}, "run_times": ["relaxations with the learned potential PET-MAD and D3(BJ) (144 atoms): 35 s on 8 vCPUs (Intel Xeon).", "r²SCAN+rVV10 relaxation in our DFT code, with the learned potential PET-MAD choosing the steps, 16 runs (144 to 151 atoms): 72 to 497 s each on 16 vCPUs (AMD EPYC, Intel Xeon).", "r²SCAN+rVV10 single point in our DFT code, with a search for lower electronic states, 18 runs (144 to 149 atoms): 112 to 588 s each on 16 vCPUs (AMD EPYC, AMD EPYC 9755, Intel Xeon, Intel Xeon Platinum 8488C).", "search for the step's paths with the learned potential PET-MAD and D3(BJ) (149 atoms): 6,538 s on 16 vCPUs (AMD EPYC).", "r²SCAN+rVV10 relaxation of a molecule in our DFT code, with the learned potential PET-MAD choosing the steps (5 atoms): 15 s on 8 vCPUs (AMD EPYC).", "r²SCAN+rVV10 single point of a molecule in our DFT code, with a search for lower electronic states (5 atoms): 17 s on 8 vCPUs (AMD EPYC).", "r²SCAN+rVV10 search for saddles and their ends in our DFT code, with the learned potential PET-MAD choosing the steps (149 atoms): 1,778 s on 16 vCPUs (AMD EPYC).", "search for the lowest product with the learned potential PET-MAD and D3(BJ) (149 atoms): 407 s on 16 vCPUs (Intel Xeon).", "rev-vdW-DF2 single point in our DFT code, with a search for lower electronic states, 2 runs (144 to 149 atoms): 73 to 287 s each on 16 vCPUs (AMD EPYC, AMD EPYC 9755).", "RPBE single point in our DFT code, with a search for lower electronic states, 2 runs (144 to 149 atoms): 47 to 198 s each on 16 vCPUs (AMD EPYC, AMD EPYC 9755).", "HSE06-D3(BJ) single point in our DFT code, with a search for lower electronic states (149 atoms): 29 s on one H100.", "rev-vdW-DF2 single point of a molecule in our DFT code, with a search for lower electronic states (5 atoms): 19 s on 8 vCPUs (AMD EPYC).", "RPBE single point of a molecule in our DFT code, with a search for lower electronic states (5 atoms): 10 s on 8 vCPUs (AMD EPYC).", "HSE06-D3(BJ) single point of a molecule in our DFT code, with a search for lower electronic states (5 atoms): 18 s on 8 vCPUs (AMD EPYC).", "HSE06-D3(BJ) single point in our DFT code, with a search for lower electronic states (144 atoms): 20 s on one H200.", "rev-vdW-DF2 single points on 3 structures in our DFT code, with a search for lower electronic states (149 atoms): 324 s on 16 vCPUs (AMD EPYC).", "RPBE single points on 3 structures in our DFT code, with a search for lower electronic states (149 atoms): 278 s on 16 vCPUs (AMD EPYC).", "HSE06-D3(BJ) single points on 3 structures in our DFT code, with a search for lower electronic states (149 atoms): 67 s on one H100.", "r²SCAN+rVV10 force constants by finite differences in our DFT code, 4 runs (144 to 149 atoms): 375 to 2,708 s each on 16 vCPUs (AMD EPYC, Intel Xeon).", "r²SCAN+rVV10 force constants by finite differences in our DFT code (5 atoms): 81 s on 8 vCPUs (AMD EPYC)."]}